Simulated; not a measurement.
{"subject": "A step of wet etching: the Si–Si bond of Si(OH)₂F–SiH₃, attacked in water by peracetic acid, as an oxidant, with 3 further water molecules", "context": "The cluster is a free molecule that stands for one site of silicon, with no lattice to hold it. The etchant is met in mixtures of HF, H₂O₂ and acetic acid. Clusters and etchants are crossed systematically, so this needn't be a workable etch, and one step's rate isn't a film's etch rate.", "cluster_smiles": "O[Si:1](O)(F)[SiH3:2]", "etchant_smiles": "[OH:3][O:4]C(C)=O", "numbered_atoms": "1 is the centre, 2 leaves it, and 3 or an atom like it attacks, and parts from 4. Protons on N, O, S and halogens are free to move, so the names are of the starting forms.", "total_charge": 0, "method": {"search": "A learned potential (OrbMol-v2), with a correction for the solvent that we fitted to DFT, searched at random for the complexes, intermediates and saddles, with protons passing directly or by way of the other molecules. It kept only paths on which the named etchant breaks the named bond, though a water may bind the centre too, and which leave the cluster's other bonds whole. So an attack by another of the molecules, on another bond or on a capping group may be faster. Most of that search ran on a quicker network that we taught to copy the potential, which then refined the lowest. All structures are closed shells, so no path by way of radicals, or of the solid's own electrons and holes, was searched.", "structures_and_vibrations": "B3LYP-D4 in PySCF, in a C-PCM continuum of water with SMD's radii (but at least 2 Å for metals), then converged the lowest candidates, followed each saddle downhill to both its ends by relaxations in short steps, and gave the vibrations, by differences of its forces. Its basis is def2-SVP on H to F, and def2-TZVP on heavier atoms without the main groups' f functions, with diffuse functions on N, chalcogens and halogens. Every structure, vibration and energy here is from DFT or beyond. ", "energies": "Final energies are single points by PySCF, in the def2-TZVPD basis with density fitting, in SMD's continuum of water at 25 °C, with SMD18's radii for Br and I and at least 2 Å for each metal. Elements past Kr have def2's scalar-relativistic core potentials, and there is no other relativity, no spin–orbit coupling and no counterpoise correction. The second continuum is C-PCM, with 1.2 times the van der Waals radii (1.32 Å for H, and at least 2.4 Å for metals) and no surface tensions. The values in a vacuum are on the same structures. There most ions with two or more negative charges don't bind their last electrons, which only the basis holds in. CCSD(T) is a composite estimate of its basis limit in a vacuum, with ωB97M-V's solvation energy added: Hartree–Fock in quadruple zeta, MP2's correlation extrapolated from triple and quadruple zeta (both by PySCF), and Psi4's DLPNO-CCSD(T) less its local MP2 in triple zeta, with its normal cut-offs, but for a tight one on pairs and looser ones on triples. The bases are jun-cc-pV(n+d)Z for H, B to F and Al to Cl, cc-pwCVnZ for the d block, and aug-cc-pwCVnZ less its highest diffuse shell for the heavier p block, with core potentials from Cu on. The d block's outer cores and the heavier p block's d shells are correlated, and other cores are frozen. On 14 small reactions of ours, the local approximation was 0.014 eV (0.6% of their mean size) from canonical CCSD(T) on average, and at most 0.04 eV (3%), and bound every complex a little too weakly.", "charges_and_bond_orders": "Charges, Wiberg's bond orders (both in intrinsic atomic orbitals) and frontier levels are ωB97M-V's in SMD. Atoms are numbered by their lines in that point's own structure, and angles are in degrees.", "free_energies": "A free energy adds to each method's energy the zero-point and thermal terms of a rigid rotor and harmonic oscillator, with Grimme's free-rotor entropy for soft modes, at 1 mol/L. Each state is the lowest arrangement that was found for it, with no symmetry number or entropy of conformers, so values are for one bond. Changes of conformer and of hydrogen bonds, the moves of protons away from an intermediate's centre or within the reactants' and products' complexes, and a metal's uptake of water are all taken to be fast.", "barriers_and_rates": "The barrier is the largest rise in free energy along the path, from the separate reactants, their complex, or any intermediate that is reached before that rise's top. B3LYP-D4, with estimated thermal terms, judges which minima off the path are so reached. But where such a minimum seemed deep enough to raise the barrier, and its way in lay within about 30 kJ/mol of that top, ωB97M-V at 25 °C settles it for all methods. Every method's barrier is along the path that is lowest by ωB97M-V, which needn't be its own lowest. Rates are Eyring's, with no tunnelling or recrossing. The continuum is that of pure water at 25 °C at every temperature, which is a rough stand-in for a hot or concentrated bath, and its own entropy is counted in the energy. Bringing molecules together costs a gas's entropy here, so a barrier from the separate reactants probably grows too fast with temperature, by roughly 15 kJ/mol in 100 K, and these rates give no reliable activation energy."}, "known_errors": "These calculations missed their check against measurements, in every method. On 31 measured rates of molecules in water, ωB97M-V's barriers are 13 kJ/mol (17%) off on average, which is over a hundredfold in rate. It orders 49 of 53 clearly different pairs of molecules' rates rightly, but its differences are about as far off as the measured ones are large. Against 19 etch rates of Si, Ge and their compounds, each taken as one site's barrier, it's 27 kJ/mol (30%) off, and orders only 16 of 21 clear pairs rightly, so it doesn't predict selectivities. Its 22 activation energies are 30 kJ/mol (51%) too low on average. No molecule tested an oxidation, fluoride's attack on Si, or any bond of Si or Ge but Si–O, and nothing tested HfO₂, ZrO₂, a low-k film or any III–V compound but AlN. For Si–Si and Si–H bonds, ωB97M-V's barriers are 4 kJ/mol (5%) off on average against five etch rates of silicon, in baths with no oxidant. In our oxidations by peroxides, ωB97M-V is on average 14 kJ/mol (about 12% of the barrier) above CCSD(T) at 100 highest saddles whose O–O is over 1.7 Å, by up to 49, but on average level with it at 292 shorter ones. So a barrier with a long O–O is probably too high, and its choice between two mechanisms with unlike O–O lengths is unreliable. The products' complex is the lowest oxidised form that was found, which may lie further steps beyond the last saddle. In our own tests, three new searches in place of the one, with an earlier and less thorough way of following them up, moved 102 barriers by 4 kJ/mol (6%) on average, 13 of them by over 10, and by at most 26. Converging and vibrating the structures again in a triple-zeta basis on every atom moved 21 smaller cases' barriers by 1.2 kJ/mol (1.4%) on average, and by at most 4. The forces leave out the grid's response. Adding it, on a finer grid, moved 34 structures' free energies by 0.3 kJ/mol on average (0.4% of a typical barrier), and by at most 3.", "separate_reactants": {"about": "The zero of every level is the cluster alone at 1 mol/L, and the etchant together with its waters at 1 mol/L, each in the continuum.", "cluster": {"centre": "Si2", "centre's_charge": 1.6, "centre's_neighbours": [{"atoms": "Si2–Si5", "group": "SiH₃, which leaves", "length_ang": 2.335, "bond_order": 0.92, "charge": 0.32}, {"atoms": "Si2–O1", "group": "OH", "length_ang": 1.631, "bond_order": 0.79, "charge": -0.91, "hydrogen_bonds_accepted": 0, "angle_from_the_leaving_atom": 110}, {"atoms": "Si2–O3", "group": "OH", "length_ang": 1.639, "bond_order": 0.76, "charge": -0.91, "hydrogen_bonds_accepted": 0, "angle_from_the_leaving_atom": 116}, {"atoms": "Si2–F4", "group": "F", "length_ang": 1.628, "bond_order": 0.6, "charge": -0.59, "hydrogen_bonds_accepted": 0, "angle_from_the_leaving_atom": 108}], "highest_filled_eV": -10.541, "lowest_empty_eV": 0.741}, "etchant_with_its_waters": {"molecules": "C₂H₄O₃ + 3 H₂O", "highest_filled_eV": -11.032}}, "mechanism": "oxidation in several steps", "lowest_path_found": [{"point": "the reactants' complex", "molecules": "Si₂H₅O₂F + C₂H₄O₃ + 3 H₂O", "free_energy_at_25_C_kJ_per_mol": {"ωB97M-V": 14.3, "PBE0-D3(BJ)": 12.1, "r²SCAN-D4": 9.9, "LC-ωPBE-D3(BJ)": 16.6, "ωB97M-V in C-PCM": 18.2}, "energy_without_thermal_terms_by_ωB97M-V_kJ_per_mol": -46.5, "centre": "Si2", "centre's_charge": 1.56, "centre's_neighbours": [{"atoms": "Si2–Si5", "group": "SiH₃, which leaves", "length_ang": 2.335, "bond_order": 0.93, "charge": 0.33}, {"atoms": "Si2–O1", "group": "OH", "length_ang": 1.625, "bond_order": 0.81, "charge": -0.93, "hydrogen_bonds_accepted": 0, "angle_from_the_leaving_atom": 111}, {"atoms": "Si2–O3", "group": "OH", "length_ang": 1.642, "bond_order": 0.76, "charge": -0.9, "hydrogen_bonds_accepted": 1, "angle_from_the_leaving_atom": 111}, {"atoms": "Si2–F4", "group": "F", "length_ang": 1.632, "bond_order": 0.59, "charge": -0.6, "hydrogen_bonds_accepted": 0, "angle_from_the_leaving_atom": 108}]}, {"point": "saddle 1", "what": "Between the two ends of its descents, Si2–O6 forms, H19 moves from O11 to O13 and H23 moves from O6 to O11.", "unstable_mode_per_cm": "482i", "that_mode_mostly_changes": ["O13–H19", "O11–H19"], "free_energy_at_25_C_kJ_per_mol": {"ωB97M-V": 51.2, "PBE0-D3(BJ)": 46.7, "r²SCAN-D4": 36.1, "LC-ωPBE-D3(BJ)": 49.7, "ωB97M-V in C-PCM": 61.9}, "energy_without_thermal_terms_by_ωB97M-V_kJ_per_mol": -6.1, "centre": "Si2", "centre's_charge": 1.54, "centre's_neighbours": [{"atoms": "Si2–Si5", "group": "SiH₃, which leaves", "length_ang": 2.354, "bond_order": 0.88, "charge": 0.28}, {"atoms": "Si2–O1", "group": "OH", "length_ang": 1.68, "bond_order": 0.69, "charge": -0.89, "hydrogen_bonds_accepted": 1, "angle_from_the_leaving_atom": 120}, {"atoms": "Si2–O3", "group": "OH", "length_ang": 1.672, "bond_order": 0.71, "charge": -0.91, "hydrogen_bonds_accepted": 0, "angle_from_the_leaving_atom": 123}, {"atoms": "Si2–F4", "group": "F", "length_ang": 1.693, "bond_order": 0.5, "charge": -0.65, "hydrogen_bonds_accepted": 0, "angle_from_the_leaving_atom": 94}, {"atoms": "Si2–O6", "group": "O(O)", "length_ang": 1.987, "bond_order": 0.37, "charge": -0.51, "hydrogen_bonds_accepted": 1, "angle_from_the_leaving_atom": 90}], "other_changing_bonds": [{"atoms": "O6–H23", "length_ang": 1.574, "bond_order": 0.17}, {"atoms": "O11–H19", "length_ang": 1.191, "bond_order": 0.43}, {"atoms": "O13–H19", "length_ang": 1.225, "bond_order": 0.4}]}, {"point": "intermediate 1", "what": "an adduct", "molecules": "Si₂C₂H₈O₅F⁻ + H₃O⁺ + 2 H₂O", "free_energy_at_25_C_kJ_per_mol": {"ωB97M-V": 47.9, "PBE0-D3(BJ)": 44.8, "r²SCAN-D4": 30.1, "LC-ωPBE-D3(BJ)": 52.9, "ωB97M-V in C-PCM": 55.2}, "energy_without_thermal_terms_by_ωB97M-V_kJ_per_mol": -23.2, "centre": "Si2", "centre's_charge": 1.56, "centre's_neighbours": [{"atoms": "Si2–Si5", "group": "SiH₃, which leaves", "length_ang": 2.366, "bond_order": 0.84, "charge": 0.29}, {"atoms": "Si2–O1", "group": "OH", "length_ang": 1.692, "bond_order": 0.67, "charge": -0.88, "hydrogen_bonds_accepted": 1, "angle_from_the_leaving_atom": 123}, {"atoms": "Si2–O3", "group": "OH", "length_ang": 1.69, "bond_order": 0.68, "charge": -0.88, "hydrogen_bonds_accepted": 1, "angle_from_the_leaving_atom": 124}, {"atoms": "Si2–F4", "group": "F", "length_ang": 1.736, "bond_order": 0.46, "charge": -0.66, "hydrogen_bonds_accepted": 0, "angle_from_the_leaving_atom": 88}, {"atoms": "Si2–O6", "group": "O(O)", "length_ang": 1.79, "bond_order": 0.52, "charge": -0.54, "hydrogen_bonds_accepted": 0, "angle_from_the_leaving_atom": 84}]}, {"point": "saddle 2", "what": "Between the two ends of its descents, Si5–O6 forms, Si2–Si5 breaks, O6–O7 breaks and H28 moves from O13 to O10.", "unstable_mode_per_cm": "448i", "that_mode_mostly_changes": ["O6–O7", "Si5–O6"], "free_energy_at_25_C_kJ_per_mol": {"ωB97M-V": 64.8, "PBE0-D3(BJ)": 51.8, "r²SCAN-D4": 18.1, "LC-ωPBE-D3(BJ)": 83.1, "ωB97M-V in C-PCM": 70.1}, "energy_without_thermal_terms_by_ωB97M-V_kJ_per_mol": 0.0, "centre": "Si2", "centre's_charge": 1.64, "centre's_neighbours": [{"atoms": "Si2–Si5", "group": "SiH₃, which leaves", "length_ang": 2.428, "bond_order": 0.69, "charge": 0.33}, {"atoms": "Si2–O1", "group": "OH", "length_ang": 1.683, "bond_order": 0.68, "charge": -0.88, "hydrogen_bonds_accepted": 1, "angle_from_the_leaving_atom": 122}, {"atoms": "Si2–O3", "group": "OH", "length_ang": 1.682, "bond_order": 0.68, "charge": -0.88, "hydrogen_bonds_accepted": 1, "angle_from_the_leaving_atom": 125}, {"atoms": "Si2–F4", "group": "F", "length_ang": 1.706, "bond_order": 0.49, "charge": -0.64, "hydrogen_bonds_accepted": 0, "angle_from_the_leaving_atom": 87}, {"atoms": "Si2–O6", "group": "O(O)", "length_ang": 1.723, "bond_order": 0.6, "charge": -0.55, "hydrogen_bonds_accepted": 0, "angle_from_the_leaving_atom": 74}], "other_changing_bonds": [{"atoms": "Si5–O6", "length_ang": 2.552, "bond_order": 0.17}, {"atoms": "O6–O7", "length_ang": 1.621, "bond_order": 0.73}]}, {"point": "the products' complex", "molecules": "Si₂H₅O₃F + C₂H₄O₂ + 3 H₂O", "free_energy_at_25_C_kJ_per_mol": {"ωB97M-V": -539.4, "PBE0-D3(BJ)": -519.2, "r²SCAN-D4": -530.0, "LC-ωPBE-D3(BJ)": -529.6, "ωB97M-V in C-PCM": -534.5}, "energy_without_thermal_terms_by_ωB97M-V_kJ_per_mol": -608.3, "centre": "Si2", "centre's_charge": 2.0, "centre's_neighbours": [{"atoms": "Si2–Si5", "group": "SiH₃(O), which leaves", "length_ang": 3.158, "bond_order": 0, "charge": 1.04}, {"atoms": "Si2–O1", "group": "OH", "length_ang": 1.615, "bond_order": 0.8, "charge": -0.94, "hydrogen_bonds_accepted": 0}, {"atoms": "Si2–O3", "group": "OH", "length_ang": 1.618, "bond_order": 0.79, "charge": -0.94, "hydrogen_bonds_accepted": 0}, {"atoms": "Si2–F4", "group": "F", "length_ang": 1.612, "bond_order": 0.61, "charge": -0.59, "hydrogen_bonds_accepted": 0}, {"atoms": "Si2–O6", "group": "O(Si)", "length_ang": 1.616, "bond_order": 0.72, "charge": -1.02, "hydrogen_bonds_accepted": 0}]}], "barrier": {"at_25_C_kJ_per_mol": {"ωB97M-V": 64.8, "PBE0-D3(BJ)": 51.8, "r²SCAN-D4": 36.1, "LC-ωPBE-D3(BJ)": 83.1, "ωB97M-V in C-PCM": 70.1}, "range_over_the_methods_kJ_per_mol": 47.0, "that_range_as_percent_of_ωB97M-V's_barrier": 73, "by_ωB97M-V_it_runs": "from the separate reactants to saddle 2", "its_parts_by_ωB97M-V_kJ_per_mol": {"energy_in_a_vacuum": -4.2, "the_continuum": 4.2, "zero_point_energy": 7.5, "thermal_enthalpy": -3.9, "minus_T_times_entropy": 61.2}, "the_same_rise_by_the_structures'_B3LYP-D4_kJ_per_mol": 45.8}, "rates": [{"celsius": 25, "barrier_by_ωB97M-V_kJ_per_mol": 64.8, "log10_of_the_rate_per_second_with_1_mol_per_L_of_etchant": {"ωB97M-V": 1.4, "PBE0-D3(BJ)": 3.7, "r²SCAN-D4": 6.5, "LC-ωPBE-D3(BJ)": -1.8, "ωB97M-V in C-PCM": 0.5}, "log10_of_the_dilute_rate_constant_from_the_separate_reactants_by_ωB97M-V_L_per_mol_s": 1.4}, {"celsius": 80, "barrier_by_ωB97M-V_kJ_per_mol": 76.2, "log10_of_the_rate_per_second_with_1_mol_per_L_of_etchant": {"ωB97M-V": 1.6, "PBE0-D3(BJ)": 3.5, "r²SCAN-D4": 5.8, "LC-ωPBE-D3(BJ)": -1.1, "ωB97M-V in C-PCM": 0.8}}], "net_reaction": {"about": "That bond's reaction with the neutral reagent, between separate molecules in the continuum with no explicit water, each at 1 mol/L but for water, which is pure. The path's own products may differ from these, as by taking up water. Against eight measured equilibria, ωB97M-V's net reactions are 28 kJ/mol (109%) too favourable for the four in which HF replaces a borate's OH, and 6 (47%) off on average for the rest.", "smiles": "CC(=O)OO + O[Si](O)(F)[SiH3] >> CC(=O)O + O[Si](O)(F)O[SiH3]", "free_energy_at_25_C_kJ_per_mol": {"ωB97M-V": -547.5, "PBE0-D3(BJ)": -520.2, "r²SCAN-D4": -528.7, "LC-ωPBE-D3(BJ)": -537.0, "CCSD(T)": -556.6, "ωB97M-V in C-PCM": -548.0}, "energy_without_thermal_terms_by_ωB97M-V_kJ_per_mol": -555.1}, "starts_in_the_search": 8049, "series": ["Si–SiH₃, with OH or F on the centre, in which what changes is the number of F groups on the centre", "Si(OH)₂F–SiH₃ with each etchant"], "structures_ang": {"the separate cluster": ["O 0.331 1.494 -1.264", "Si 0.464 0.542 0.054", "O 1.952 -0.144 0.024", "F 0.404 1.480 1.383", "Si -1.332 -0.949 0.129", "H 1.057 2.082 -1.532", "H 2.245 -0.704 0.761", "H -2.608 -0.197 0.234", "H -1.338 -1.775 -1.104", "H -1.175 -1.828 1.315"], "the reactants' complex": ["O 1.675 0.766 1.022", "Si 0.792 2.017 0.476", "O -0.781 1.616 0.228", "F 0.790 3.157 1.643", "Si 1.740 2.962 -1.437", "O -1.319 -0.078 -1.779", "O 0.047 -0.471 -1.928", "C 0.366 -1.583 -1.227", "C 1.800 -1.948 -1.447", "O -0.421 -2.180 -0.520", "O 0.364 -1.195 2.262", "O -2.039 0.202 2.059", "O -3.043 -1.637 0.366", "H 1.230 0.010 1.506", "H -1.296 1.160 0.964", "H 3.113 3.429 -1.112", "H 1.811 1.959 -2.527", "H 0.925 4.120 -1.883", "H -1.231 0.619 -1.066", "H 1.831 -2.924 -1.957", "H 2.280 -2.059 -0.464", "H 2.329 -1.197 -2.046", "H -0.506 -0.750 2.375", "H 0.202 -1.842 1.555", "H -2.664 0.590 2.690", "H -2.545 -0.462 1.518", "H -2.175 -1.804 -0.063", "H -3.276 -2.477 0.791"], "saddle 1": ["O 1.580 -0.598 0.098", "Si 0.916 -0.202 1.589", "O -0.097 -1.332 2.291", "F 2.260 -0.827 2.407", "Si 1.185 1.974 2.446", "O -0.744 0.380 0.666", "O -0.744 1.707 0.126", "C -0.329 1.789 -1.153", "C -0.476 3.183 -1.678", "O 0.101 0.834 -1.776", "O -2.252 -1.199 -0.730", "O 1.373 -3.212 -0.649", "O -0.952 -2.938 -1.788", "H 1.059 -0.260 -0.660", "H -1.043 -1.233 2.110", "H 2.099 1.970 3.622", "H 1.789 2.892 1.439", "H -0.099 2.582 2.890", "H -1.594 -2.050 -1.240", "H -0.735 3.895 -0.885", "H 0.464 3.475 -2.167", "H -1.271 3.175 -2.440", "H -1.662 -0.569 -0.191", "H 1.543 -2.300 -0.301", "H 1.329 -3.783 0.133", "H -2.879 -1.605 -0.109", "H -0.776 -2.685 -2.709", "H -0.046 -3.063 -1.341"], "intermediate 1": ["O -0.490 -1.462 -0.939", "Si -1.123 0.038 -1.398", "O -2.044 0.785 -0.194", "F -2.531 -0.700 -2.097", "Si -0.698 1.005 -3.516", "O 0.362 0.907 -0.904", "O 0.717 0.727 0.505", "C 1.992 0.398 0.711", "C 2.920 0.275 -0.448", "O 2.306 0.218 1.888", "O -1.720 1.142 2.483", "O -0.327 -2.406 1.625", "O 0.101 -0.473 3.208", "H -1.027 -2.203 -1.259", "H -2.983 0.552 -0.237", "H -1.871 1.825 -3.935", "H 0.506 1.870 -3.638", "H -0.556 -0.083 -4.526", "H -0.630 0.221 2.949", "H 3.925 0.035 -0.081", "H 2.930 1.211 -1.024", "H 2.559 -0.516 -1.121", "H -1.784 1.052 1.495", "H -1.489 2.070 2.645", "H -0.330 -2.026 0.709", "H 0.400 -3.049 1.639", "H -0.082 -1.301 2.604", "H 0.969 -0.112 2.854"], "saddle 2": ["O -0.631 -1.621 -0.617", "Si -1.089 -0.228 -1.443", "O -2.072 0.775 -0.518", "F -2.393 -0.975 -2.250", "Si -0.211 0.331 -3.636", "O 0.364 0.657 -1.171", "O 0.721 0.906 0.390", "C 1.952 0.587 0.713", "C 2.925 0.170 -0.342", "O 2.239 0.654 1.918", "O -1.748 1.689 2.050", "O -0.402 -2.003 2.082", "O -0.015 0.234 3.221", "H -1.204 -2.383 -0.792", "H -3.018 0.574 -0.578", "H -1.244 1.172 -4.308", "H 1.092 1.022 -3.795", "H -0.123 -0.953 -4.390", "H -0.729 0.845 2.783", "H 3.914 0.027 0.108", "H 2.967 0.925 -1.140", "H 2.579 -0.769 -0.801", "H -1.843 1.360 1.119", "H -2.634 1.627 2.441", "H -0.436 -1.825 1.107", "H 0.346 -2.607 2.209", "H -0.178 -0.705 2.807", "H 0.874 0.515 2.833"], "the products' complex": ["O 1.316 -1.952 -1.609", "Si -0.060 -1.201 -1.996", "O 0.128 0.246 -2.693", "F -0.732 -2.137 -3.123", "Si -2.603 -1.269 -0.125", "O -1.082 -1.140 -0.745", "O 1.219 0.811 0.983", "C 0.476 0.160 1.727", "C 0.885 -1.147 2.333", "O -0.742 0.543 2.023", "O 3.187 -0.573 -0.333", "O -1.676 2.625 0.766", "O 0.344 2.358 -1.062", "H 2.051 -1.444 -1.159", "H 0.205 1.066 -2.132", "H -2.525 -1.956 1.183", "H -3.187 0.081 0.041", "H -3.444 -2.060 -1.056", "H -2.538 2.351 0.414", "H 1.976 -1.199 2.431", "H 0.393 -1.307 3.302", "H 0.558 -1.945 1.646", "H 2.592 0.001 0.205", "H 3.671 0.033 -0.915", "H -1.085 2.694 -0.020", "H -1.042 1.385 1.530", "H 0.767 1.908 -0.289", "H 0.947 3.070 -1.327"]}, "run_times": ["search by a learned potential (OrbMol-v2) plus a model of solvation (28 atoms): 820 s on 32 vCPUs (AMD EPYC).", "convergence of saddles, with the descents to their ends, by B3LYP-D4 in C-PCM water, in PySCF, 2 runs (28 atoms): 1,040 to 1,455 s each on 8 vCPUs (AMD EPYC).", "relaxation of the lowest candidates by B3LYP-D4 in C-PCM water, in PySCF, 3 runs (28 atoms): 445 to 588 s each on 8 vCPUs (AMD EPYC).", "vibrations by B3LYP-D4 in C-PCM water, in PySCF, 5 runs (28 atoms): 524 to 752 s each on 32 vCPUs (AMD EPYC).", "search by a learned potential (OrbMol-v2) plus a model of solvation, 3 runs (8 to 10 atoms): 22 to 279 s each on 4 vCPUs (AMD EPYC).", "relaxation of the lowest candidates by B3LYP-D4 in C-PCM water, in PySCF, 5 runs (8 to 18 atoms): 30 to 246 s each on 4 vCPUs (AMD EPYC).", "vibrations by B3LYP-D4 in C-PCM water, in PySCF, 4 runs (8 to 11 atoms): 50 to 245 s each on 4 vCPUs (AMD EPYC).", "search by a learned potential (OrbMol-v2) plus a model of solvation, 2 runs (11 to 18 atoms): 97 to 634 s each on 16 vCPUs (AMD EPYC).", "vibrations by B3LYP-D4 in C-PCM water, in PySCF (18 atoms): 214 s on 16 vCPUs (AMD EPYC).", "def2-TZVPD single points in PySCF, in four functionals in SMD water, and in ωB97M-V also in C-PCM and a vacuum, 5 runs (28 atoms): 549 to 709 s each on 8 vCPUs (AMD EPYC).", "def2-TZVPD single points in PySCF, in four functionals in SMD water, and in ωB97M-V also in C-PCM and a vacuum, 5 runs (8 to 18 atoms): 44 to 325 s each on 4 vCPUs (AMD EPYC)."]}